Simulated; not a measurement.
{"formula": "MnS", "space_group": "Fm-3m", "property": "barrier to an ion's migration", "of": {"ion": "Mn", "charge": 2, "mechanism": "vacancy", "path": "the easiest"}, "method": {"name": "r²SCAN in a supercell, on paths from nudged elastic bands in the learned potential PET-OMat", "program": "The DFT code, with UPET 0.3.1 and ASE 3.30 for the paths", "known_error": "For doubly charged ions in magnets we have compared only two barriers with measurements, and r²SCAN+U was within the measured range for Co in CoO, and 0.4 eV above it for Ni in NiO, where half of that came from a saddle that ended in a higher electronic state."}, "notes": ["The barrier is the least energy, above the lowest form of one isolated vacancy, at which the hops that were found join into an endless path. The energy to make the vacancy, its binding to other defects, and zero-point motion are left out.", "The potential's own figures and the size corrections come from structures that the learned potential PET-OMat relaxed and DFT didn't. The potential was trained on PBE, and has no notion of charge.", "Each energy has its own size correction, for the strain between the defect and its periodic copies, which the potential finds in a cell of 256 atoms. By a sum over point charges, the charge's interaction with its copies makes the barrier too high by about 0.5 eV divided by the static permittivity, which wasn't calculated.", "The search follows a limited number of forms and hops, and can miss a lower path.", "Fixed settings of the search for hops, unless a run says otherwise: BFGS relaxes the defect's forms to 0.015 eV/Å or for 150 steps, whichever comes first. Each hop is first relaxed halfway along, in up to 5 of the roomiest ways past the atoms in between. Only hops that may bear on a barrier, and a few more, get a band, by one of those ways. Another way gets one only if its middle lies below that band's top, so a lower way can be missed. A band starts with 5 to 9 images between its ends, and has springs of 1 eV/Å² and the improved tangent. FIRE moves it to 0.3 eV/Å or for 25 steps, and then, with its top image climbing and looser limits for the others, to 0.04 eV/Å or for 80 steps. A band that passes a resting place is split there. A top image that hasn't settled is then moved on its own, by BFGS. A hop is given up if its ends relax to other places, if over 0.12 eV/Å is left on its top image, or if an atom jumps over 2.2 Å between images. In a larger cell BFGS relaxes each form and saddle to 0.01 eV/Å or for 110 steps, with a saddle kept from moving along its unstable mode, or along its band if none is found. It counts as lost there if its fastest atom's distance to one of its 4 nearest neighbours changes by over 0.3 Å. Any band still running 120 minutes into the search is stopped, and so is any relaxation at 180 minutes.", "Fixed settings of the denser bands in PET-OMat: up to 12 hops that still have no saddle, and may decide the easiest path or the barrier that was asked for, get such bands from two starts, and keep the lower. Those have 7 to 35 images between their ends, whatever number the run has set, and springs of 5 eV/Å². FIRE moves them whole for up to 250 steps, and only then do their top images climb, by BFGS. They are given up 220 minutes into the search, and in this potential the search's other two limits on time are 180 minutes longer than usual.", "Fixed settings of DFT's correction of a hop: it takes up to 10 quasi-Newton steps, which start from the potential's force constants and move no atom over 0.2 Å. They end once the next is predicted to change the energy by under 0.02 eV, or 0.06 after the last that is allowed, and that change is added. A saddle whose first forces reach 0.15 eV/Å (rms) is also tested by a step off it, if any step is left.", "The remaining notes are on the crystal's structure and ground state.", "A real form can lie above another if it is made at high pressure or temperature. DFT can also misrank two forms, as r²SCAN puts rutile above anatase, and hcp Co above bcc.", "The competing phase MnS in space group F-43m has its ions in tetrahedra, and isn't the usual form, which is rock salt.", "r²SCAN can choose the wrong magnetic order, or give one to a crystal that really has none."], "caution": "Some of these results are doubtful; see the notes after them.", "structure": {"cell": {"a": 5.168}, "sites": [["Mn", "4a", 0, 0, 0], ["S", "4b", 0.5, 0.5, 0.5]], "relaxed_in": "r²SCAN", "starting_structure": "a measured one from the Crystallography Open Database"}, "values": {"barrier_eV": 0.82, "path_crosses_the_crystal": "in all three directions", "hops_calculated_in_DFT": [{"between": "two Mn sites", "length_Å": 3.65, "direction": "along ⟨110⟩", "saddle_above_the_lowest_form_eV": 0.82}], "neighbours_of_the_moving_ion": {"at_the_limiting_saddle": "3 S at 2.27 to 2.38 Å, 1 more S at 2.87 Å and 2 Mn at 2.92 Å", "nearest_other_atom_there": "S at 3.55 Å", "nearest_S_there_had_they_not_moved": "1.98 to 2.37 Å", "nearest_S_when_it_is_on_its_lattice_site": "6 at 2.58 Å"}, "size_correction_in_the_barrier_eV": -0.02, "by_the_learned_potential_alone": {"barrier_eV": 0.67, "energies_along_the_limiting_hop_without_size_correction_eV": [0.0, 0.19, 0.54, 0.69, 0.51, 0.69, 0.52, 0.14, 0.0], "limiting_hop_bows_by_Å": 1.0}}, "ground_state": {"method": "r²SCAN", "program": "dft", "energy_above_hull_meV_per_atom": 45, "magnetic_order": "antiferromagnetic"}, "notes_on_the_results": {"notes": ["The supercell has 64 atoms and repeats every 10.3 Å, with the crystal's lattice held. The vacancy is made by removing Mn²⁺, against a uniform background charge, so no polaron goes with it.", "In the potential, and before any correction for the cell's size, the limiting hop has a resting place on the way, 0.18 eV below the saddle.", "The supercell's net moment is 5.0 μB with the vacancy at rest, and 5.0 at the saddle, where the moving Mn has 4.0. Each was started from one pattern of spins, and other states of the spins or orbitals, which weren't searched, could shift the barrier. Hops that differ only in the spins of their two sites count as one, so another of them may be lower.", "On the potential's vacancy and saddle, r²SCAN found forces of 0.17 eV/Å (rms). Relaxing them in r²SCAN moved atoms by up to 0.18 Å. That took 2 steps for the vacancy and 2 steps for the saddle.", "Of 2 candidate hops, the potential has a finished band for 1. Those with no finished band include one of 5.17 Å along ⟨100⟩, whose roughly relaxed middle lies at 2.51 eV.", "For such a defect a potential can be much farther from DFT than for a simple ion in a salt. To the potential this lattice is stretched, with a mean tension of 2.5 GPa, which can shift its own values. PET-OMat takes no spins as input, and learned mostly from parallel ones.", "In the supercell the potential has 0.69 eV for the saddle that limits its own easiest path, and on the same structures, with no atom moved, a second potential, MACE-MPA-0, has 0.67 eV.", "The remaining notes are on the crystal's structure and ground state.", "The crystal lies 45 meV per atom above another structure of this formula, a measured one (COD 9008854) in space group F-43m.", "In its magnetic order, a distortion strains the crystal by up to 0.4%, which is averaged out in the structure that is given.", "Without a U, the gap in r²SCAN of a compound with moments on an open d shell can be several times too narrow."]}, "run_times": {"this_property": ["The learned potential PET-OMat, relaxations and nudged elastic bands for a vacancy's hops, then single points of the smaller cell in MACE-MPA-0 (63 atoms, at least 1 path, minima and saddles relaxed again with 255 atoms): 91 s on 16 vCPUs (AMD EPYC).", "The learned potential PET-OMat, finite-difference Hessian to precondition DFT's steps, 2 runs (63 atoms): 41 s each on 4 vCPUs (AMD EPYC).", "r²SCAN single point, 7 runs (63 atoms, 1 k-point, spin-polarised, charged cell): 21 to 26 s each on 4 vCPUs (AMD EPYC), summing to 2.8 min.", "Together these used 41 vCPU-minutes."]}}